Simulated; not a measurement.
{"formula": "NaNi(SO4)F", "space_group": "C2/c", "property": "altermagnetism and spin splitting", "method": {"name": "r²SCAN+U (U = 2.4 eV on Ni)", "program": "dft", "known_error": "Its classing of a given order agreed with a second analysis for all 137 antiferromagnets in our tests, so it is as sure as the calculated order and structure."}, "notes": ["The remaining notes are on the crystal's structure and ground state.", "In our tests on oxides of divalent Mn or Ni, the gap in r²SCAN with a U was mostly too narrow, by up to 1.8 eV.", "r²SCAN+U can choose the wrong magnetic order, or give one to a crystal that really has none."], "values": {"is_altermagnet": false, "largest_spin_moment_within_a_sphere_μB": 1.72, "best_other_order_less_best_altermagnet_meV_per_magnetic_atom": -1.6}, "structure": {"cell": {"a": 6.593, "b": 8.536, "c": 7.094, "beta": 114.74}, "sites": [["Na", "4e", 0, 0.3365, 0.25], ["Ni", "4a", 0, 0, 0], ["S", "4e", 0, 0.6824, 0.25], ["O", "8f", 0.1068, 0.2186, 0.6447], ["O", "8f", 0.1682, 0.4206, 0.906], ["F", "4e", 0, 0.0864, 0.25]], "relaxed_in": "r²SCAN+U (U = 2.4 eV on Ni)", "starting_structure": "a calculated one from the Materials Cloud three-dimensional crystals database, as copied in the data set Massive Atomic Diversity"}, "ground_state": {"method": "r²SCAN+U", "program": "dft", "energy_above_hull_meV_per_atom": 0, "magnetic_order": "antiferromagnetic"}, "notes_on_the_results": {"notes": ["In the calculated order, spins are opposed in all of the Ni–Ni pairs at 3.55 Å. The real crystal's pattern can be another.", "It isn't an altermagnet, since a translation takes one spin's atoms to the other's, which makes the two spins' bands the same at every k-point. Of the orders that were searched, the best altermagnet lies 1.6 meV per Ni higher. That compares the best order of each sort on the structure and k-points of the search's rougher runs, and so leaves out what each gains by relaxing."]}}